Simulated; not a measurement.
{"formula": "GeSi", "space_group": "F-43m", "property": "a dopant's or impurity's charge states, levels and formation energy", "of": {"defect": "Al on Si's site"}, "series": ["Guests on Si's site in GeSi (F-43m)", "Al on Si's site in different crystals"], "results": {"r²SCAN": {"method": {"name": "r²SCAN supercell at one k-point, searched from several starting structures in PBEsol, corrected for its size, and set against HSE06's band edges, with the energies of the states that are stable or nearly so from a larger supercell of 128 atoms at four k-points", "program": "VASP 6.6.1 for the supercells and the alignment of the band edges, and our DFT code for the host's permittivities, gap in HSE06 and competing phases, with our own scripts for the search, the relaxations and the size correction", "known_error": "As it's run here, 23 levels of single acceptors were 0.20 eV from measured ones on average, or 48% of their mean depth, and mostly too deep. It gave no value for 1 more, which may be the harder ones. The tests of the method as it's run here weren't blind: the calculation, and our rules for which values count, were refined after results on those cases had been seen, though nothing was fitted to them. With earlier builds and no larger supercell, a blind test missed our pass mark on 15 acceptors, whose depths were 0.20 eV from measured ones on average (75% of the mean depth), and mostly too large. Formation energies were checked only for 8 interstitial 3d metals in Si, and were 0.43 eV (16%) from measured ones on average, and mostly too low.", "formation_energies": "They are VASP's, all lowered by 0.01 eV, which is our DFT code's difference from it on single points at a charge of −1, each with its own elements. That is because VASP's PAW files here are lighter."}, "values": {"host_band_gap_in_HSE06_eV": 1.09, "stable_charges": [0, -1], "transition_levels": [{"charges": "0/-1", "rests_on": "a hydrogen-like model with r²SCAN's band mass", "above_valence_band_eV": 0.03, "below_conduction_band_eV": 1.06, "kind": "shallow acceptor"}], "formation_energy_with_fermi_level_at_valence_band_top_eV": {"0": 0.67, "-1": 0.7}, "formation_energy_with_fermi_level_in_mid_gap_eV": 0.15, "growth_for_these_energies": {"favours_the_defect": "most", "chemical_potentials_from_elements_at_0_K_eV": {"Al": 0.0, "Si": 0.0}, "in_equilibrium_with": ["the phases into which the crystal would decompose, in its place", "elemental Al", "elemental Si"]}}, "bader_charges": {"method": "Bader's partition of r²SCAN's density in our DFT code, on VASP's structures and spins, in units of e. They are usually much smaller than formal charges.", "by_the_cell's_charge": {"−1": {"guest": 1.98, "atom_that_it_replaces": 0.34, "nearest_neighbours": [{"element": "Ge", "count": 4, "mean_charge": -0.77, "in_the_perfect_crystal": -0.34}]}}}, "second_code": {"method": "Our DFT code repeated the stable states in r²SCAN as single points on VASP's structures and spins, with its own PAW files and its own energies of the elements. It then searched each for a lower electronic state, with the spin free and the atoms held. The structures, the band edges, any change in a larger supercell and any hydrogen-like estimate are taken from the first calculation, so those aren't checked.", "formation_energy_from_the_elements_in_mid_gap": {"VASP_eV": 0.17, "dft_eV": 0.15, "difference_as_percent": -8.3}, "search_by_charge": {"−1": "It found no state more than 0.05 eV lower."}}}, "HSE06": {"method": {"name": "HSE06 supercell at one k-point, with the atoms relaxed from where r²SCAN left them after a search in PBEsol, and corrected for its size, with r²SCAN's changes of energy in a larger supercell of 128 atoms at four k-points", "program": "Our DFT code, after the semilocal runs in VASP 6.6.1, with our own scripts for the search, the relaxations and the size correction", "known_error": "As it's run here, 22 levels of single acceptors were 0.12 eV from measured ones on average, or 29% of their mean depth. It gave no value for 2 more, which may be the harder ones. The tests of the method as it's run here weren't blind: the calculation, and our rules for which values count, were refined after results on those cases had been seen, though nothing was fitted to them."}, "values": {"host_band_gap_eV": 1.09, "stable_charges": [0, -1], "transition_levels": [{"charges": "0/-1", "below_conduction_band_eV": 0.96, "doubt": "Its hole may be widely spread, which in so small a cell makes it too deep"}]}}, "DD-RSH-CAM": {"method": {"name": "DD-RSH-CAM supercell at one k-point, with the atoms relaxed from where r²SCAN left them after a search in PBEsol, and corrected for its size, with r²SCAN's changes of energy in a larger supercell of 128 atoms at four k-points", "program": "Our DFT code, after the semilocal runs in VASP 6.6.1, with our own scripts for the search, the relaxations and the size correction", "known_error": "As it's run here, 20 levels of single acceptors were 0.53 eV from measured ones on average, or 122% of their mean depth, and mostly too deep. We count that as a miss. It gave no value for 4 more, which may be the harder ones. The tests of the method as it's run here weren't blind: the calculation, and our rules for which values count, were refined after results on those cases had been seen, though nothing was fitted to them."}, "values": {"host_band_gap_eV": 1.01, "stable_charges": [0, -1], "transition_levels": [{"charges": "0/-1", "below_conduction_band_eV": 0.82, "doubt": "Its hole may be widely spread, which in so small a cell makes it too deep"}]}}}, "formation_energy_from_the_elements_in_mid_gap": {"about": "The guest comes from its element at 0 K, and any atom that it replaces returns to its own, so no compound limits their chemical potentials. The Fermi level is in the middle of HSE06's gap, and each method has its own lowest charge there. The elements have r²SCAN's structures and magnetic orders in each method, but for weak moments and moves worth under 0.05 eV, and any change that r²SCAN found in a larger supercell is added in each. Unless it's noted otherwise, the r²SCAN and rev-vdW-DF2 values are VASP's, shifted by our DFT code's difference from it on single points in r²SCAN. The HSE06 value comes from the same code and supercells as its levels, with no dispersion forces. The rev-vdW-DF2 value comes from single points in VASP on r²SCAN's structures and spins, at each charge within 0.5 eV of the lowest in r²SCAN. HSE06's and rev-vdW-DF2's formation energies haven't been checked against measurements.", "r²SCAN": {"program": "VASP, shifted towards our DFT code", "charge": -1, "energy_eV": 0.15}, "HSE06": {"program": "our DFT code", "charge": -1, "by_charge_with_fermi_level_at_valence_band_top_eV": {"−1": 0.74}}, "rev-vdW-DF2": {"program": "VASP, shifted towards our DFT code", "charge": -1}}, "explaining_quantities": {"about": "These are for the first supercell, and the charges that came out stable, except those whose energy is only an estimate. Each functional relaxes from the last one's structure, and stops once it's predicted to gain under 8 meV more (16 in r²SCAN, after its first step), so distances may be a few hundredths of an Å off its own minimum, or still the last one's. One k-point can split bonds that should be equal, by as much as 6% for a soft centre in a narrow gap, and so a splitting of that size doesn't show a real distortion. A guest's move off its site may be false too. Orbitals are Kohn–Sham ones at the supercell's one k-point, which misses the band edges, and count from that functional's own valence-band top with no correction for the cell's charge, so they aren't transition levels. The nearest atoms needn't all be bonded.", "host_band_edges_on_r²SCAN's_structure_with_the_mean_potentials_aligned": {"r²SCAN": {"valence_band_top_eV": 0.0, "conduction_band_bottom_eV": 0.78}, "HSE06": {"valence_band_top_eV": -0.21, "conduction_band_bottom_eV": 0.89}}, "host_static_permittivity_in_r²SCAN_principal_values": [13.0, 13.0, 13.0], "r²SCAN": {"moments_and_shares": "within VASP's atomic spheres", "nearest_atoms_of_the_replaced_atom_Å": {"Ge": [2.4, 2.4, 2.41, 2.4]}, "by_charge": {"-1": {"no_atom_moved_in_this_functional": true, "nearest_atoms_Å": {"Ge": [2.42, 2.42, 2.42, 2.43]}, "guest_off_its_site_Å": 0.02, "largest_move_of_a_host_atom_Å": 0.03, "the_cell's_moment_μB": 0, "highest_filled_orbital": {"eV": -0.05, "percent_on_the_guest": 2}, "lowest_empty_orbital": {"eV": 1.24, "percent_on_the_guest": 0}}}}, "HSE06": {"moments_and_shares": "Hirshfeld's and Voronoi's, in our DFT code", "nearest_atoms_of_the_replaced_atom_Å": {"Ge": [2.4, 2.4, 2.41, 2.4]}, "by_charge": {"0": {"nearest_atoms_Å": {"Ge": [2.42, 2.43, 2.46, 2.46]}, "guest_off_its_site_Å": 0.01, "largest_move_of_a_host_atom_Å": 0.06, "the_cell's_moment_μB": 1, "moment_on_the_guest_μB": 0.05, "highest_filled_orbital": {"eV": -0.12, "percent_on_the_guest": 4}, "lowest_empty_orbital": {"eV": 0.22, "percent_on_the_guest": 6}}, "-1": {"no_atom_moved_in_this_functional": true, "nearest_atoms_Å": {"Ge": [2.42, 2.42, 2.42, 2.43]}, "guest_off_its_site_Å": 0.02, "largest_move_of_a_host_atom_Å": 0.03, "the_cell's_moment_μB": 0, "highest_filled_orbital": {"eV": -0.12, "percent_on_the_guest": 4}, "lowest_empty_orbital": {"eV": 1.58, "percent_on_the_guest": 1}}}}, "DD-RSH-CAM": {"moments_and_shares": "Hirshfeld's and Voronoi's, in our DFT code", "nearest_atoms_of_the_replaced_atom_Å": {"Ge": [2.4, 2.4, 2.41, 2.4]}, "by_charge": {"0": {"no_atom_moved_in_this_functional": true, "nearest_atoms_Å": {"Ge": [2.42, 2.42, 2.44, 2.44]}, "guest_off_its_site_Å": 0.02, "largest_move_of_a_host_atom_Å": 0.05, "the_cell's_moment_μB": 1, "moment_on_the_guest_μB": 0.04, "highest_filled_orbital": {"eV": -0.09, "percent_on_the_guest": 4}, "lowest_empty_orbital": {"eV": 0.29, "percent_on_the_guest": 5}}, "-1": {"no_atom_moved_in_this_functional": true, "nearest_atoms_Å": {"Ge": [2.42, 2.42, 2.42, 2.43]}, "guest_off_its_site_Å": 0.02, "largest_move_of_a_host_atom_Å": 0.03, "the_cell's_moment_μB": 0, "highest_filled_orbital": {"eV": -0.1, "percent_on_the_guest": 4}, "lowest_empty_orbital": {"eV": 1.48, "percent_on_the_guest": 1}}}}}, "structure": {"host": {"relaxed_in": "r²SCAN", "relaxed_by": "our DFT code", "cell": {"a": 5.547}, "sites": [["Ge", "4a", 0, 0, 0], ["Si", "4c", 0.25, 0.25, 0.25]], "starting_structure": "a calculated one from the Materials Project"}, "defect_in_r²SCAN": {"supercell_vectors_Å": [[-8.32, 0.0, 8.32], [0.0, 8.32, 8.32], [-8.32, 8.32, 0.0]], "the_16_nearest_atoms_from_the_guest_by_charge_Å": {"-1": [["Ge", 1.41, 1.37, -1.4], ["Ge", -1.4, 1.37, 1.41], ["Ge", -1.39, -1.43, -1.38], ["Ge", 1.39, -1.42, 1.39], ["Si", 0.03, 2.75, -2.77], ["Si", -2.77, 2.75, 0.03], ["Si", -2.76, -0.05, -2.76], ["Si", 2.78, 2.76, -0.02], ["Si", -0.02, 2.75, 2.78], ["Si", 2.77, -0.05, 2.77], ["Si", -0.02, -2.79, -2.77], ["Si", 2.78, 0.0, -2.78], ["Si", 2.77, -2.79, 0.02], ["Si", -2.78, 0.0, 2.78], ["Si", 0.02, -2.79, 2.78], ["Si", -2.77, -2.79, -0.01]]}}}, "notes": {"on all the methods": ["Charges from +1 to −1 were calculated, in a supercell of 54 atoms whose images lie 11.8 Å apart. There, at one mean-value k-point, away from Γ, VASP relaxed twelve defect structures with PBEsol, and then, with r²SCAN, the best at each charge that the defect held. A relaxation stops, often at its first step in the second functional, once it is predicted to gain under 4 meV more in the first or 8 meV in the second (16 after its first step), and that gain is counted. One that runs out of steps may have up to 50 meV left. The size correction (after Kumagai and Oba) uses a static permittivity of 13.0. Of the structures in PBEsol, 4 began from random distortions, at a charge of −1. Where PBEsol left other forms near the best there, the lowest few were relaxed in r²SCAN too. That stage found no clearly lower state that is counted.", "Only the nearest neighbours are listed, so longer bonds may be left out.", "Every value leaves out spin–orbit coupling, which in r²SCAN narrows the host's gap by 0.06 eV (7%).", "The host was relaxed with its symmetry kept. On a coarser k-mesh that both codes took, VASP's gap with the supercell's PAW files differs from our DFT code's in HSE06 by +0.009 eV (+0.9%), and in DD-RSH-CAM by +0.058 eV (+5.8%). The conduction-band bottom is set by our DFT code's gap, so depths below it from VASP's cells would change by as much against VASP's own.", "DD-RSH-CAM's share of exact exchange comes from the electronic permittivity in r²SCAN, and wasn't made self-consistent. Fitted to the screening in the random-phase approximation on r²SCAN's bands, its inverse range is 1.22 Å⁻¹.", "The search can still miss a lower structure. In 91 settled defects of a random sample, twelve further random starting structures at each charge that they held lowered the least energy at some Fermi level by over 0.1 eV in 11, in r²SCAN's first supercell. The median of those falls was 0.4 eV (17% of the gap), and the largest 1.9 eV. Counting unstable charges too, 27 of 424 states fell by over 0.1 eV. This record's values include no such further random structures.", "To scale any error here, 0.1 eV is 9.1% of this crystal's gap in HSE06. The tests and other runs of ours that the methods' notes cite mostly used earlier builds of the programs."], "on r²SCAN": ["Aligned by the mean electrostatic potential, HSE06's valence-band top lies 0.21 eV below r²SCAN's, and its conduction-band bottom 0.11 eV above r²SCAN's, whose gap is 0.78 eV with the supercell's settings. Unless it is said below, a deep level stays put while those edges move, so its depth changes by that edge's shift.", "With r²SCAN, VASP also relaxed the states that are stable or nearly so in a larger supercell, of 128 atoms whose images lie 15.7 Å apart, and corrected them likewise. That changed their energies by −0.03 eV at −1. In that cell they and the perfect crystal were last relaxed with four k-points in place of one, which by itself changed their energies by up to 0.01 eV. The results include those changes, while the structures are the first cell's. Any other charge takes the change of the nearest one that was repeated. Counting from the valence-band top, the first cell alone gave (0/−1) shallow, about 0.032 eV from the valence-band top by a hydrogen-like model.", "The level (0/−1) is shallow: no deeper state of its hole was found by a search that began in PBEsol, and a hydrogen-like model with a calculated band mass of 0.4 free-electron masses binds it by roughly 0.032 eV.", "At a charge of −1, it has 4 Ge at 2.42 Å, where Si had 4 Ge at 2.40 Å.", "These energies put the crystal 14 meV per atom above its competing phases of other formulas, which is within the functional's error, so it is taken as level with them, which narrows the chemical potentials' range or fixes them.", "With the Fermi level less than 0.39 eV below the conduction-band bottom its energy is below zero, so it would form until it had pushed the Fermi level back.", "The chemical potentials rest on energies at 0 K in r²SCAN, by our DFT code, of the elements, the host and any competing phases, each relaxed within its symmetry and searched for lower magnetic states in small cells. Those phases were picked from lists of known and predicted crystals by earlier calculations and learned potentials' estimates, so one may have been missed. Unmeasured cells that seem to be only the host with a little of the guest weren't counted."], "on HSE06": ["Our DFT code then relaxed the perfect cell and two of the defect's structures in HSE06, on the same lattice. The perfect cell's atoms hardly moved. The valence-band top is the perfect cell's highest level, moved by HSE06's step from its k-point to the true top, and the gap of 1.1 eV is HSE06's by our DFT code.", "A carrier is widely spread in the hybrid. In so small a cell such a hole's exchange with itself and the size correction tend to make its level too deep, and it may really be shallow.", "At each structure's end our DFT code searched for a lower electronic state, with the net spin free. The atoms were held in that search, so it can miss a state that is lower only once they have moved. For the states that count it found none more than 0.03 eV lower.", "With r²SCAN, VASP also relaxed the states that are stable or nearly so in a larger supercell, of 128 atoms whose images lie 15.7 Å apart, and corrected them likewise. That changed their energies by −0.03 eV at −1. In that cell they and the perfect crystal were last relaxed with four k-points in place of one, which by itself changed their energies by up to 0.01 eV. HSE06 wasn't run in that cell, and its energies at those charges are given the same changes. Any other charge takes the change of the nearest one that was repeated.", "As the Fermi level rises through the gap, the defect's charge goes from 0 to −1. (0/−1) lies 0.14 eV above the valence-band top and 0.96 eV below the conduction-band bottom. No positive state was found to be stable in the gap.", "Counting from the valence-band top, the study from r²SCAN's energies, in the same gap, has (0/−1) shallow, about 0.032 eV from the valence-band top by a hydrogen-like model.", "At a charge of −1, it has 4 Ge at 2.42 Å, where Si had 4 Ge at 2.40 Å. At a charge of 0, with one unpaired electron and 33% of the atoms' spin on three Ge, one Al and two Si, it has 4 Ge at 2.42 to 2.46 Å, where Si had 4 Ge at 2.40 Å.", "The defect's own relaxation in HSE06 gained 0.00 eV at 0 and 0.00 eV at −1. At a charge of 0 a carrier has a wide orbital, which in so small a cell gains up to 0.11 eV too much by exchange with itself, so it may be bound that much less."], "on DD-RSH-CAM": ["Our DFT code then relaxed the perfect cell and two of the defect's structures in DD-RSH-CAM, on the same lattice. The perfect cell's atoms hardly moved. The valence-band top is the perfect cell's highest level, moved by DD-RSH-CAM's step from its k-point to the true top, and the gap of 1.0 eV is DD-RSH-CAM's by our DFT code. DD-RSH-CAM's share of exact exchange falls from 100% at short range to 8% at long range, which is the inverse of the crystal's electronic permittivity, and is half way between at 0.4 Å.", "A carrier is widely spread in the hybrid. In so small a cell such a hole's exchange with itself and the size correction tend to make its level too deep, and it may really be shallow.", "At each structure's end our DFT code searched for a lower electronic state, with the net spin free. The atoms were held in that search, so it can miss a state that is lower only once they have moved. For the states that count it found none more than 0.03 eV lower.", "With r²SCAN, VASP also relaxed the states that are stable or nearly so in a larger supercell, of 128 atoms whose images lie 15.7 Å apart, and corrected them likewise. That changed their energies by −0.03 eV at −1. In that cell they and the perfect crystal were last relaxed with four k-points in place of one, which by itself changed their energies by up to 0.01 eV. DD-RSH-CAM wasn't run in that cell, and its energies at those charges are given the same changes. Any other charge takes the change of the nearest one that was repeated.", "As the Fermi level rises through the gap, the defect's charge goes from 0 to −1. (0/−1) lies 0.19 eV above the valence-band top and 0.82 eV below the conduction-band bottom. No positive state was found to be stable in the gap.", "Counting from the valence-band top, the study from r²SCAN's energies, in HSE06's gap of 1.1 eV, has (0/−1) shallow, about 0.032 eV from the valence-band top by a hydrogen-like model.", "At a charge of −1, it has 4 Ge at 2.42 Å, where Si had 4 Ge at 2.40 Å. At a charge of 0, with one unpaired electron, it has 4 Ge at 2.42 to 2.44 Å, where Si had 4 Ge at 2.40 Å.", "The defect's own relaxation in DD-RSH-CAM gained 0.00 eV at 0 and 0.00 eV at −1. At a charge of 0 a carrier has a wide orbital, which in so small a cell gains up to 0.14 eV too much by exchange with itself, so it may be bound that much less.", "The following capture's numbers are only for information, and aren't settled, since a carrier has a wide orbital, which so small a cell confines. At a charge of 0 the defect can capture an electron from the conduction-band bottom, which frees 0.82 eV. The atoms then move, by 0.5 amu^½ Å in mass-weighted distance, and give 0.05 eV to phonons, so the emission peaks at 0.77 eV. They relax too little within the cell for the phonons' energy to be told from noise, but by a classical estimate the band is 0.12 eV wide at half its height at 300 K. As it came, that energy is 50 meV, for a Huang–Rhys factor of 1.0, which is only for information. The two states' parabolas cross 3.1 eV up, which is the classical barrier to capture without light. Any error in DD-RSH-CAM's gap passes into these energies."]}, "run_times": ["HSE06 single point, with a search for lower states, in our DFT code (54 atoms): 113 s on 8 vCPUs (AMD EPYC).", "HSE06 relaxation, with a search for lower states, in our DFT code, 3 runs (54 atoms): 66 to 278 s each on 8 vCPUs (AMD EPYC).", "HSE06 band edges of the host in our DFT code (2 atoms): 5 s on 16 vCPUs (AMD EPYC).", "DD-RSH-CAM single point, with a search for lower states, in our DFT code (54 atoms): 104 s on 8 vCPUs (AMD EPYC).", "DD-RSH-CAM relaxation, with a search for lower states, in our DFT code, 3 runs (54 atoms): 64 to 331 s each on 8 vCPUs (AMD EPYC, Intel Xeon).", "DD-RSH-CAM band edges of the host in our DFT code (2 atoms): 7 s on 16 vCPUs (AMD EPYC).", "DD-RSH-CAM single point, with a search for lower states, in our DFT code (54 atoms): 17 s on one H100.", "HSE06 single point of a reference in our DFT code, 2 runs (1 to 2 atoms): 7 to 11 s each on 8 vCPUs (AMD EPYC).", "r²SCAN single point, with a search for lower states, in our DFT code, 2 runs (54 atoms): 35 to 73 s each on 8 vCPUs (AMD EPYC).", "r²SCAN single point of a reference in our DFT code, 2 runs (1 to 2 atoms): 2 to 7 s each on 8 vCPUs (AMD EPYC, Intel Xeon)."]}